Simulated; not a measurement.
{"formula": "HfVAl2", "space_group": "P4/mmm", "property": "Bader charges", "method": {"name": "r²SCAN, with Bader's analysis of the density", "program": "our DFT code", "known_error": "In our tests on over 100 crystals, our DFT code's and VASP's mean charges of an element differed by 0.01 e in the median, and by about 0.3 e at most, in perchlorates, where our DFT code's match a calculation with all the electrons."}, "notes": ["A Bader charge is not an oxidation state: in a salt it's usually smaller, and in an alloy it also counts how the atoms share the space.", "Our own script averages the atoms' charges, and gives any maximum of the density on a bond between two like atoms of a non-metal or metalloid to those atoms.", "Electrons between the atoms, as in an electride, count as an atom's unless the density has a maximum there.", "The values leave out spin–orbit coupling.", "The remaining notes are on the crystal's structure and ground state.", "r²SCAN can give a metal moments that are too large, or that the real one lacks, and can choose the wrong order."], "structure": {"cell": {"a": 4.028, "c": 4.104}, "sites": [["Hf", "1a", 0, 0, 0], ["V", "1c", 0.5, 0.5, 0], ["Al", "2e", 0, 0.5, 0.5]], "relaxed_in": "r²SCAN", "starting_structure": "a calculated one from the Alexandria database"}, "values": {"mean_charges_e": {"Hf": 0.71, "V": 0.19, "Al": -0.45}, "mean_basin_volumes_Å3": {"Hf": 16.8, "V": 14.8, "Al": 17.5}}, "ground_state": {"method": "r²SCAN", "program": "our DFT code", "energy_above_hull_meV_per_atom": 114, "magnetic_order": "antiferromagnetic"}, "run_times": {"this_property": ["Our DFT code, r²SCAN single point with Bader charges (8 atoms, 648 k-points, spin-polarised): 78 s on 4 vCPUs (Intel Xeon)."]}}